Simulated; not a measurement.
{"formula": "SrTiO3", "space_group": "R-3c", "property": "point defect", "of": {"defect": "Eu on Sr's site"}, "method": {"name": "HSE06 supercell at one k-point, with the atoms held where r²SCAN left them after a search in PBEsol, and corrected for its size", "program": "VASP 6.6.1, with our DFT code for the band gap and the permittivities, and pydefect 0.10.1 for the correction", "known_error": "Levels of a 4f shell weren't checked against measurement, but in r²SCAN Eu's lay 1.1 and 2.9 eV nearer the valence band, in two crystals, than an empirical model of spectra puts them."}, "notes": ["Charges from +3 to −1 were calculated, in a supercell of 60 atoms whose images lie 9.6 Å apart. There, at one mean-value k-point, away from Γ, VASP relaxed 17 defect structures with PBEsol, and then, with r²SCAN, the best at each charge that the defect held. A relaxation stops, often at its first step in the second functional, once it is predicted to gain under 4 meV more in the first or 8 meV in the second, and that gain is counted. One that runs out of steps may have up to 50 meV left. The size correction (after Kumagai and Oba) uses a static permittivity taken as over 200. In our DFT code's perturbation theory with r²SCAN a polar vibration is imaginary, at 92i cm⁻¹, so the crystal has no static permittivity of its own, and that vibration is taken as real and very soft.", "VASP then ran HSE06 on five of the defect's structures and on the perfect cell, with the atoms held. Those are the states that were stable in r²SCAN or might become so, with any other spin that lay lowest in PBEsol but that neither of the two could hold, and the hybrid hasn't tested any other charge. The valence-band top is the perfect cell's highest level, moved by r²SCAN's step from its k-point to the true top, and the gap of 3.4 eV is HSE06's by our DFT code.", "Each charge's spin was set by Hund's rule.", "The remaining notes are on the crystal's structure and ground state.", "The gap in r²SCAN is typically 20 to 30% too narrow, by our tests."], "caution": "Some of these results are doubtful; see the notes after them.", "values": {"stable_charges": null, "transition_levels": null}, "structure": {"cell": {"a": 5.526, "c": 13.518}, "sites": [["Sr", "6a", 0, 0, 0.25], ["Ti", "6b", 0, 0, 0], ["O", "18e", 0.4815, 0, 0.25]], "relaxed_in": "r²SCAN", "starting_structure": "a calculated one from the Open Quantum Materials Database"}, "ground_state": {"method": "r²SCAN", "program": "our DFT code", "energy_above_hull_meV_per_atom": 0, "magnetic_order": "none"}, "notes_on_the_results": {"notes": ["By its imaginary polar vibration the perfect crystal would distort at 0 K, and these numbers are for the undistorted form.", "Its levels in HSE06 aren't settled, since not every run finished soundly.", "Counting from the valence-band top, the study from r²SCAN's energies, in the same gap, has (+1/0) at 2.21 eV.", "These further numbers aren't settled. A state at a charge of +3 isn't counted, since some of the charge is in a band. If it is counted, then by HSE06's own states, at +3, +1, 0 and −1, (+3/+1) lies 0.04 eV above the valence-band top, and (+1/0) lies 0.92 eV below the conduction-band bottom. The energy of so spread a hole depends on the cell. At its one k-point, the perfect crystal's highest filled level lies 0.15 eV below the valence-band top, and the hole gains up to 0.18 eV by exchange with itself."]}, "run_times": {"this_property": ["Our DFT code, r²SCAN single point, 2 runs (10 atoms): 6 s (4×4×4 k-mesh) and 6 s (7×7×7 k-mesh) on 4 vCPUs (AMD EPYC).", "Our DFT code, HSE06 single point (10 atoms, 4×4×4 k-mesh): 10 s on 16 vCPUs (AMD EPYC).", "Our DFT code, r²SCAN single point with band energies (10 atoms, 243 k-points, bands at 4 k-points): 7 s on 4 vCPUs (AMD EPYC).", "Our DFT code, r²SCAN DFPT Γ-point phonons, permittivity and Born charges with their ground state (10 atoms, 5×5×5 k-mesh, further k-points of its own for the field's response): 19 s on 16 vCPUs (AMD EPYC).", "pydefect, finite-size charge corrections, 22 runs: 2 to 4 s each on 4 vCPUs, summing to 58 s.", "Its runs, timed or not, include those on the perfect crystal, and the semilocal search for the defect's structures."]}}